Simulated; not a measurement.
{"formula": "Rb2ZnH4", "space_group": "Pnma", "property": "lattice thermal conductivity", "of": {"temperature_K": 300}, "method": {"name": "the phonons' Boltzmann equation with three-phonon, four-phonon and isotope scattering, and wave-like tunnelling between branches, on forces from r²SCAN", "program": "The DFT code, phono3py 4.13 and FourPhonon 1.3, with our own scripts for the force constants", "known_error": "In our tests near 300 K, some in PBEsol, crystals that were too anharmonic for this method or had imaginary modes came out at 0.3 to 4 times the measured value."}, "notes": ["The crystal is taken as perfectly ordered, and any mixing of its elements on one kind of site, as in a solid solution, would usually lower the conductivity, and greatly if their masses differ widely.", "An element's sites are numbered in the order in which the structure lists them.", "Wavevectors q are in the reciprocal axes of the conventional cell.", "The remaining notes are on the crystal's structure and ground state.", "The gap in r²SCAN is typically 20 to 30% too narrow, by our tests."], "caution": "Some of these results are doubtful; see the notes after them.", "values": {"conductivity_W_per_m_K": null}, "structure": {"cell": {"a": 8.142, "b": 5.997, "c": 10.55}, "sites": [["Rb", "4c", 0.0172, 0.25, 0.185], ["Rb", "4c", 0.3407, 0.25, 0.9045], ["Zn", "4c", 0.2578, 0.25, 0.5825], ["H", "4c", 0.1949, 0.25, 0.4337], ["H", "4c", 0.459, 0.25, 0.5937], ["H", "8d", 0.1835, 0.0261, 0.652]], "relaxed_in": "r²SCAN", "starting_structure": "a calculated one from the Materials Project"}, "ground_state": {"method": "r²SCAN", "program": "dft", "energy_above_hull_meV_per_atom": 0, "magnetic_order": "none"}, "notes_on_the_results": {"notes": ["The conductivity isn't settled, since the calculation gives its phonons a mean width of 10.2% of their frequencies, which is too wide for the method, whose limit is 8%. That width may be the method's error, since the crystal has stiff bonds, with phonons up to 1560 cm⁻¹, and where such bonds swing, as in a molecular ion, this method can overstate four-phonon scattering. Without four-phonon scattering, whose calculated rates are unsure once they are so high, the mean width would be 4.8%. The fitted force constants give no imaginary phonon.", "The solution itself came to 1.08 W/(m K), as a mean over directions. That and the figures below may be far off, and count as no values. In our tests, crystals that were too anharmonic mostly came out at 0.4 to 0.9 times their measured conductivities, but CuI at 4 times. The force constants were fitted to the forces in 50 randomly displaced supercells, with Born charges found by perturbation theory with r²SCAN.", "By direction, the solution came to 1.06 W/(m K) along a, 1.16 along b and 1.02 along c.", "The heat capacity is 1.45 MJ/(m³ K). In displacements as large as classical thermal motion's, the cubic forces are 28% of the harmonic ones. The strongest bonds set that figure, which says little of a loosely held atom. Over all the modes, most of which carry little heat, the phonons' widths are on average 10.2% of their frequencies, and would be 4.8% without four-phonon scattering. Four-phonon collisions make 13% of the scattering of those that carry the heat.", "Half of the heat is carried by phonons below 32 cm⁻¹, and nine tenths below 78, in a spectrum that reaches 1560 and whose widest gap runs from 769 to 1446. Half is carried by free paths of over 16 nm, in modes that hold 0.79% of the heat capacity. Half is carried by phonons that are faster than 1.8 km/s, and half by those that live longer than 8.4 ps. These medians follow whichever modes still carry the heat, so more scattering can raise them.", "By frequency, 25% of the heat is carried below 20 cm⁻¹, and from there, in steps of 10 cm⁻¹, the shares are 21, 22, 10, 4, 4, 7 and 5%, with 3% above 90. By branch, counted from the lowest at each wavevector, the first 6 carry 23, 26, 23, 3, 4 and 1%, and the other 78 together 21%.", "These are the 8 modes with the largest shares of the heat on this mesh of 225 wavevectors, each with its number of equivalent wavevectors, its frequency, speed and lifetime, and their joint share: branch 3 at q = (0, 0, 1/5), ×2, 20 cm⁻¹, 3.1 km/s, 25 ps, 3.3%; branch 3 at q = (1/5, 1/9, 0), ×4, 32 cm⁻¹, 3.0 km/s, 12 ps, 3.0%; branch 1 at q = (1/5, 0, 0), ×2, 16 cm⁻¹, 1.9 km/s, 42 ps, 2.9%; branch 1 at q = (0, 1/9, 0), ×2, 12 cm⁻¹, 1.9 km/s, 57 ps, 2.9%; branch 3 at q = (1/5, 1/9, 1/5), ×8, 38 cm⁻¹, 2.8 km/s, 7.2 ps, 2.9%; branch 3 at q = (0, 1/9, 0), ×2, 20 cm⁻¹, 3.2 km/s, 20 ps, 2.8%; branch 2 at q = (0, 1/9, 1/5), ×4, 17 cm⁻¹, 1.9 km/s, 28 ps, 2.5%; branch 2 at q = (1/5, 1/9, 1/5), ×8, 23 cm⁻¹, 1.8 km/s, 15 ps, 2.4%. The modes nearest Γ also stand for the longer waves that the mesh misses, so their shares, and those of the lowest frequencies, depend on the mesh.", "It would be 14% higher without four-phonon scattering, 1% higher with one isotope of each element, and the same by relaxation times, which treat every collision as resisting the flow. Tunnelling between modes gives 23% of it, or 0.25 W/(m K), which is left out of the shares of the heat above. Our own correction for the longest sound waves, which phono3py's mesh samples poorly, gives 13% of the conductivity. In grains of 100 nm, whose walls scatter every phonon, it is 0.90 W/(m K), or 83% as much. That includes 0.25 W/(m K) of tunnelling, which was calculated again with the walls' scattering added to the modes' widths. Of the heat in those grains, tunnelling aside, half is carried below 35 cm⁻¹ and nine tenths below 79, and the lowest three branches carry 65%. With tunnelling, the conductivity within such a grain is 0.88 W/(m K) along a, 0.97 along b and 0.85 along c. Tunnelling isn't calculated again for the mean values without four-phonon scattering and with one isotope of each element, but is held at 0.25 W/(m K).", "By the fitted force constants, the lowest optical mode at Γ is 47 cm⁻¹, with 82% of its kinetic energy on Rb (51% on Rb2 and 30% on Rb1) and 17% on Zn; and the lowest mode of the waves that double the cell, at q = (0, 0, 1/2), is 29 cm⁻¹, moving the atoms mostly along a, with 74% of its kinetic energy on Rb (42% on Rb2 and 32% on Rb1) and 25% on Zn. Under 40 cm⁻¹ the fit can be off by tens of cm⁻¹, and can hide a weak instability. A mode can be low because its atoms are heavy, so these shares needn't show which atom is held most loosely.", "At 300 K its phonons are strongly damped. Heat then also shifts their frequencies, which is left out, and can change the value by a third or more. The widths and the four-phonon share may be too high, and the conductivity too low, since the crystal has stiff bonds, with phonons up to 1560 cm⁻¹, and where such bonds swing, as in a molecular ion, this method can overstate four-phonon scattering. Hydrogen's zero-point motion is large, and its effect on the force constants is left out. In our test, r²SCAN gave LiH 1.5 times its measured conductivity, and NaH 3 times a pressed pellet's.", "A separate calculation of its harmonic spectrum, by frozen waves, found no imaginary mode at its own wavevectors."]}, "run_times": {"this_property": ["Drawing of randomly displaced supercells: 3 s on 4 vCPUs (AMD EPYC).", "r²SCAN single point, 54 runs: from 11 s (84 atoms, 6 k-points) to 41 s (140 atoms, 9 k-points) on 16 vCPUs (AMD EPYC), summing to 18 min.", "r²SCAN DFPT permittivity and Born charges with their ground state (28 atoms, 24 k-points, further k-points of its own for the field's response): 19 s on 16 vCPUs (AMD EPYC).", "phono3py and FourPhonon, phonon Boltzmann transport with three-phonon scattering and randomly sampled four-phonon processes, after a fit of force constants to given forces (28 atoms, 225 three-phonon q-points): 7.5 min on 16 vCPUs (AMD EPYC).", "Together these used 6.8 vCPU-hours."]}}